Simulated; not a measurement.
{"formula": "Tl2MgHfO6", "space_group": "R3", "property": "spin–orbit splittings at the band edges", "method": {"name": "r²SCAN with spin–orbit coupling", "program": "dft", "known_error": "In our tests on 11 semiconductors with no atom heavier than tellurium, r²SCAN's split-off energies were typically 5% under the measured ones (in Carrier and Wei, arXiv:cond-mat/0403409), while its gaps are usually too narrow, and its spin splittings have had only one test against measurement (Sakano et al., arXiv:1205.3005)."}, "notes": ["The bands, and so the gap, were made self-consistent with spin–orbit coupling, with no atom moved.", "Coordinates of k are in the reciprocal axes of the conventional cell.", "The remaining notes are on the crystal's structure and ground state.", "The gap in r²SCAN is typically 20 to 30% too narrow, by our tests."], "structure": {"cell": {"a": 5.512, "c": 14.432}, "sites": [["Tl", "3a", 0, 0, 0], ["Tl", "3a", 0, 0, 0.4928], ["Mg", "3a", 0, 0, 0.7183], ["Hf", "3a", 0, 0, 0.2212], ["O", "9b", 0.0552, 0.3479, 0.2907], ["O", "9b", 0.0588, 0.7053, 0.7907]], "relaxed_in": "r²SCAN", "starting_structure": "a calculated one from the Alexandria database"}, "values": {"r²SCAN_gap_without_the_coupling_eV": 1.49, "r²SCAN_gap_with_the_coupling_eV": 1.46, "valence_top_at": "near k = (0, 0, 0.19)", "conduction_bottom_at": "Γ", "valence_spin_splitting_meV": 19, "valence_spin_splitting_coefficient_α_eV_Å": 0.13, "conduction_spin_splitting_meV": 0, "conduction_spin_splitting_coefficient_α_eV_Å": 0.09}, "ground_state": {"method": "r²SCAN", "program": "dft", "energy_above_hull_meV_per_atom": 58, "magnetic_order": "none"}, "notes_on_the_results": {"notes": ["Without the coupling, neither edge is a threefold level that lies clear of the other bands, so no split-off energy is given.", "Spins at the valence edge: the band's two branches lie 19 meV apart. The edge lies 0.082 Å⁻¹ from Γ, where time reversal makes them meet, and 5.0 meV higher than the band there. Near Γ they part by 2αk, with a linear coefficient α of 0.13 eV Å along [0 0 1] and next to nothing across it. The spins keep mostly to one axis, along [0 0 1]. Their component along it makes up 100% of their squared length, with each direction of k weighted by its splitting squared. But the spin–orbit field that splits the branches keeps less to one axis than the spins do, since they follow it more fully along some axes than along others. The field's share, which is the largest α² over the sum of α² along α's three principal axes, is 87%, and counts as the overall share. Rashba's pattern makes up 0% of the spins' squared length, with the same weights.", "Spins at the conduction edge: the band's two branches lie within 1 meV of each other. Near Γ they part by 2αk, with a linear coefficient α of 0.09 eV Å across [0 0 1] and next to nothing along it. The spins circle round the point at right angles to k, in Rashba's pattern. Their component along any one axis makes up at most 50% of their squared length, with each direction of k weighted by its splitting squared. Rashba's pattern makes up 100% of the spins' squared length, with the same weights."]}, "run_times": {"this_property": ["r²SCAN+SOC single point with band energies (10 atoms, 4×4×4 k-mesh, with a search for the band edges over many further k-points): 20 s on 16 vCPUs (Intel Xeon)."]}}